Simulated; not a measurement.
{"formula": "C14H10MnN6Ni", "space_group": "C2/m", "property": "one free layer's structure and bands, and the energy to peel it off the crystal", "method": {"name": "r²SCAN+rVV10, with HSE06 for the gap that is marked so", "program": "dft", "known_error": "Layers with moments or a Hubbard U are all but untested against measurement, and in our tests of r²SCAN+rVV10 on others its exfoliation energies lay within the wide scatter of measurements for three crystals and 35% under the one measurement for a fourth, the gaps of 11 monolayers were on average a fifth narrower than tunnelling spectra give on a substrate (which itself narrows them), and the ionisation energies of three dichalcogenides were within 0.15 eV of the usual values on a substrate, so that with the narrow gaps their affinities came out 0.4 to 0.6 eV too large, while wide-gap BN's ionisation energy was 1.5 eV too small. Those tests were all without HSE06."}, "notes": ["The gap is called direct or indirect in the zone of the layer's magnetic cell.", "X lies along the layer's a, and Y along its b.", "The layer's values leave out spin–orbit coupling.", "The free layer keeps the order of spins that it has within the crystal, and no other was tried.", "The layer was relaxed with about 14 Å of vacuum between its images, keeping its symmetry, and wasn't tested for distortions or unstable vibrations. Its cell is converged to about 0.3% by its stress, with any steps made between relaxations in fixed cells.", "The space group and the ground state are the bulk crystal's, as are the sizes of the errors in the later notes, though their warnings about the method hold for the layer too.", "The remaining notes are on the crystal's structure and ground state.", "Without a U, the gap in r²SCAN+rVV10 of a compound with moments on an open d shell can be several times too narrow.", "r²SCAN+rVV10 can choose the wrong magnetic order, or give one to a crystal that really has none."], "caution": "Some of these results are doubtful; see the notes after them.", "structure": {"free_layer": {"layer_group_in_its_standard_setting": "p2/m11", "cell": {"a": 7.25, "b": 13.775, "gamma": 90.0}, "columns": ["element", "x", "y", "height_Å", "moment_within_its_sphere_μB"], "atoms": [["Mn", 0.0, 0.25, 0.0, 4.17], ["Mn", 0.0, 0.75, 0.0, -4.17], ["Ni", 0.5, 0.0, 0.0, 0.0], ["Ni", 0.5, 0.5, 0.0, 0.0], ["C", 0.0, 0.4069, -4.535, 0.0], ["C", 0.0, 0.9069, -4.535, 0.0], ["C", 0.0, 0.3067, -4.384, 0.0], ["C", 0.0, 0.8067, -4.384, 0.0], ["C", 0.0, 0.4647, -3.399, 0.0], ["C", 0.0, 0.9647, -3.399, 0.0], ["C", 0.0, 0.2686, -3.103, 0.0], ["C", 0.0, 0.7686, -3.103, 0.0], ["C", 0.0, 0.4204, -2.154, 0.0], ["C", 0.0, 0.9204, -2.154, 0.0], ["C", 0.3223, 0.0892, -0.427, 0.01], ["C", 0.3223, 0.5892, -0.427, -0.01], ["C", 0.6777, 0.0892, -0.427, 0.01], ["C", 0.6777, 0.5892, -0.427, -0.01], ["C", 0.3223, 0.4108, 0.427, 0.01], ["C", 0.3223, 0.9108, 0.427, -0.01], ["C", 0.6777, 0.4108, 0.427, 0.01], ["C", 0.6777, 0.9108, 0.427, -0.01], ["C", 0.0, 0.0796, 2.154, 0.0], ["C", 0.0, 0.5796, 2.154, 0.0], ["C", 0.0, 0.2314, 3.103, 0.0], ["C", 0.0, 0.7314, 3.103, 0.0], ["C", 0.0, 0.0353, 3.399, 0.0], ["C", 0.0, 0.5353, 3.399, 0.0], ["C", 0.0, 0.1933, 4.384, 0.0], ["C", 0.0, 0.6933, 4.384, 0.0], ["C", 0.0, 0.0931, 4.535, 0.0], ["C", 0.0, 0.5931, 4.535, 0.0], ["N", 0.0, 0.324, -2.008, 0.01], ["N", 0.0, 0.824, -2.008, -0.01], ["N", 0.2089, 0.1465, -0.66, 0.0], ["N", 0.2089, 0.6465, -0.66, 0.0], ["N", 0.7911, 0.1465, -0.66, 0.0], ["N", 0.7911, 0.6465, -0.66, 0.0], ["N", 0.2089, 0.3535, 0.66, 0.0], ["N", 0.2089, 0.8535, 0.66, 0.0], ["N", 0.7911, 0.3535, 0.66, 0.0], ["N", 0.7911, 0.8535, 0.66, 0.0], ["N", 0.0, 0.176, 2.008, 0.01], ["N", 0.0, 0.676, 2.008, -0.01], ["H", 0.0, 0.4393, -5.522, 0.0], ["H", 0.0, 0.9393, -5.522, 0.0], ["H", 0.0, 0.2587, -5.241, 0.0], ["H", 0.0, 0.7587, -5.241, 0.0], ["H", 0.0, 0.043, -3.462, 0.0], ["H", 0.0, 0.543, -3.462, 0.0], ["H", 0.0, 0.1911, -2.921, 0.0], ["H", 0.0, 0.6911, -2.921, 0.0], ["H", 0.0, 0.4632, -1.245, 0.0], ["H", 0.0, 0.9632, -1.245, 0.0], ["H", 0.0, 0.0368, 1.245, 0.0], ["H", 0.0, 0.5368, 1.245, 0.0], ["H", 0.0, 0.3089, 2.921, 0.0], ["H", 0.0, 0.8089, 2.921, 0.0], ["H", 0.0, 0.457, 3.462, 0.0], ["H", 0.0, 0.957, 3.462, 0.0], ["H", 0.0, 0.2413, 5.241, 0.0], ["H", 0.0, 0.7413, 5.241, 0.0], ["H", 0.0, 0.0607, 5.522, 0.0], ["H", 0.0, 0.5607, 5.522, 0.0]], "relaxed_in": "r²SCAN+rVV10"}, "bulk_crystal": {"cell": {"a": 15.488, "b": 7.238, "c": 6.935, "beta": 107.54}, "sites": [["Mn", "2a", 0, 0, 0], ["Ni", "2d", 0, 0.5, 0.5], ["C", "4i", 0.1553, 0, 0.7805], ["C", "4i", 0.2077, 0, 0.1279], ["C", "4i", 0.2427, 0, 0.7666], ["C", "4i", 0.2969, 0, 0.127], ["C", "4i", 0.3153, 0, 0.9433], ["C", "8j", 0.0277, 0.322, 0.341], ["N", "4i", 0.1379, 0, 0.9584], ["N", "8j", 0.0424, 0.21, 0.235], ["H", "4i", 0.097, 0, 0.6461], ["H", "4i", 0.1902, 0, 0.2679], ["H", "4i", 0.2539, 0, 0.6197], ["H", "4i", 0.3512, 0, 0.2694], ["H", "4i", 0.3844, 0, 0.9376]], "relaxed_in": "r²SCAN+rVV10", "starting_structure": "a measured one from the Crystallography Open Database"}}, "values": {"exfoliation_energy_meV_per_Å2": 22.7, "exfoliation_energy_meV_per_atom": 36, "layer_band_gap_eV": 1.88, "layer_gap_is_direct": null, "layer_least_direct_gap_eV": 1.88, "layer_least_direct_gap_at": "S", "layer_band_gap_hse06_eV": 3.48, "layer_ionisation_energy_eV": 3.61, "layer_electron_affinity_eV": 1.73, "layer_magnetic_order": "antiferromagnetic", "layer_thickness_between_outermost_nuclei_Å": 11.04, "layer_strain_when_freed_percent": {"least": -0.7, "greatest": 0.2}, "layer_spacing_in_the_crystal_Å": 7.38, "shortest_contact_between_layers_Å": 2.38}, "ground_state": {"method": "r²SCAN+rVV10", "program": "dft", "energy_above_hull_meV_per_atom": 228, "magnetic_order": "antiferromagnetic"}, "notes_on_the_results": {"notes": ["The layer's gap comes out indirect, with its valence top at Y and its conduction bottom at S, but by under 0.1 eV, too little for the method to settle.", "In HSE06, by the DFT code, at the same positions and without spin–orbit coupling, the layer's gap is 3.48 eV. The crystal's gap in HSE06 is 3.49 eV.", "The cell given is the layer's magnetic one, with 2 times the area of its chemical cell.", "The shortest contact between the crystal's layers is Ni–H, which may be partly a chemical bond, unlike those in the van der Waals crystals of our tests."]}, "run_times": {"this_property": ["r²SCAN+rVV10 single point, 5 runs (64 atoms, spin-polarised): from 24 s (32 k-points) to 48 s (8 k-points, cell with vacuum) on 16 vCPUs (AMD EPYC), summing to 2.9 min.", "r²SCAN+rVV10 relaxation in a fixed cell, 4 runs (64 atoms, 8 k-points, spin-polarised, cell with vacuum): from 1.9 min (8 steps) to 3.4 min (12 steps) on 16 vCPUs (AMD EPYC), summing to 10 min.", "r²SCAN+rVV10 single point with band energies, 3 runs (64 atoms, 8 k-points, spin-polarised, cell with vacuum): from 97 s (bands at 20 k-points) to 2.2 min (bands at 41 k-points) on 16 vCPUs (AMD EPYC), summing to 5.8 min.", "HSE06 single point with band energies, 2 runs (64 atoms, spin-polarised): 80 s (12 k-points, bands at 4 k-points) and 2.0 min (4 k-points, bands at 2 k-points, cell with vacuum) on 32 vCPUs (AMD EPYC).", "Together these used 6.8 vCPU-hours."]}}